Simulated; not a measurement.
{"formula": "RbK2PrV2O8", "space_group": "P-3m1", "property": "effective masses", "method": {"name": "r²SCAN without spin–orbit coupling or phonons, as the bare bands' conductivity masses, averaged over each edge's carriers at 300 K", "program": "Our DFT code and BoltzTraP2 26.3.1"}, "notes": ["A carrier's mass is the harmonic mean over directions.", "The distance to the next band is the least at one k-point, among the states within 0.1 eV of the edge.", "Real 4f levels, which are left out, can lie within the gap, and then take the place of a band edge.", "The remaining notes are on the crystal's structure and ground state.", "Pr is calculated as trivalent, with its 4f electrons held in the core, so their moment and levels are left out. Its PAW file is pslibrary's, regenerated with an added f projector that was set by agreement with VASP.", "Pr's filled 4f level can really lie above the anions' bands, and narrow the gap greatly.", "The gap in r²SCAN is usually too narrow, unless a real 4f level lies inside it."], "caution": "Some of these results are doubtful; see the notes after them.", "values": {"electron_mass_mₑ": 1.6, "electron_masses_by_direction_mₑ": {"in the ab plane": 1.2, "along c": 3.5}, "electron_density_of_states_mass_mₑ": 2.5, "effective_density_of_conduction_states_at_300_K_per_cm3": 9.8e+19, "conduction_bottom_at": "Γ", "distance_to_the_next_conduction_band_eV": 0.0, "hole_mass_mₑ": 4.8, "hole_masses_by_direction_mₑ": {"in the ab plane": 4.7, "along c": 5.1}, "hole_density_of_states_mass_mₑ": 12, "effective_density_of_valence_states_at_300_K_per_cm3": 1.1e+21, "valence_top_at": "M", "distance_to_the_next_valence_band_eV": 0.0}, "structure": {"cell": {"a": 6.075, "c": 7.752}, "sites": [["Rb", "1a", 0, 0, 0], ["K", "2d", "1/3", "2/3", 0.3073], ["Pr", "1b", 0, 0, 0.5], ["V", "2d", "1/3", "2/3", 0.7636], ["O", "2d", "1/3", "2/3", 0.9763], ["O", "6i", 0.1791, 0.8209, 0.6847]], "relaxed_in": "r²SCAN", "starting_structure": "a calculated one from the Materials Project"}, "ground_state": {"method": "r²SCAN", "program": "our DFT code", "energy_above_hull_meV_per_atom": 23, "magnetic_order_without_4f_moments": "none"}, "notes_on_the_results": {"notes": ["Two bands meet at the conduction bottom, to within 5 meV."], "on_the_method": {"known_error": "We have no test on bands as narrow as its holes', whose masses depend strongly on the functional, and whose real carriers often hop as small polarons."}}, "run_times": {"this_property": ["Our DFT code, r²SCAN single point with band energies, 2 runs (14 atoms, 36 k-points): 6 s (bands at 1 k-point) and 13 s (bands at 38 k-points) on 4 vCPUs (Intel Xeon).", "Our DFT code, r²SCAN single point with band energies, 4 runs (14 atoms, 36 k-points): from 24 s (bands at 233 k-points) to 30 s (bands at 320 k-points) on 16 vCPUs (Intel Xeon), summing to 1.8 min.", "BoltzTraP2, band interpolation and Boltzmann transport (14 atoms, 8 bands, 494 irreducible k-points): 13 s on 4 vCPUs (AMD EPYC).", "Together these used 30 vCPU-minutes."]}}